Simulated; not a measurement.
{"formula": "Ba4AuSbI2", "space_group": "P2/m", "property": "magnetic ground state among collinear orders", "method": {"name": "r²SCAN+rVV10", "program": "dft", "known_error": "On metals with no moment on V to Ni or in an f shell in our tests, it told rightly whether a magnet has a net moment or is an antiferromagnet in 4 of 7, gave moments to 7 of 18 that have no magnetic order, and made weak magnets' moments several times too large. Its competing phases and elements may have used any of our builds. Put on one zero, their energies agreed within 0.13 meV per atom in nine of ten, but about one magnetic run in fifty ended in another state."}, "notes": ["The moments are spins alone, and a site's is that within a sphere whose radius is about 0.4 of its atom's shortest bond.", "A label such as Ba1 counts that element's sites, in the structure's order.", "The values leave out spin–orbit coupling."], "caution": "Some of these results are doubtful; see the notes after them.", "structure": {"cell": {"a": 8.449, "b": 4.869, "c": 8.837, "beta": 108.55}, "sites": [["Ba", "2m", 0.2536, 0, 0.7779], ["Ba", "2n", 0.2294, 0.5, 0.2148], ["Au", "1a", 0, 0, 0], ["Sb", "1e", 0.5, 0.5, 0], ["I", "1f", 0, 0.5, 0.5], ["I", "1g", 0.5, 0, 0.5]], "relaxed_in": "r²SCAN+rVV10", "starting_structure": "a calculated one from the Alexandria database"}, "values": {"magnetic_order": "antiferromagnetic", "kind_of_order_is_decided_in_this_method": true, "net_moment_μB_per_formula_unit": 0.0, "site_moments_μB": {"Ba1": [0.06, -0.06], "Ba2": [0.11, -0.11], "Au": [0.14, -0.14], "Sb": [0.02, -0.02]}, "list_of_orders": [{"order": "the ground state's order (spins opposed in none of the Au–Au pairs at 4.86 Å, none at 8.44 Å and all at 8.84 Å)", "energy_meV_per_magnetic_atom": -7.8}, {"order": "spins opposed in none of the Au–Au pairs at 4.86 Å, all at 8.44 Å and none at 8.84 Å", "energy_meV_per_magnetic_atom": -1.0}, {"order": "parallel spins", "energy_meV_per_magnetic_atom": 0}, {"order": "spins opposed in all of the Au–Au pairs at 4.86 Å, all at 8.44 Å and none at 8.84 Å", "energy_meV_per_magnetic_atom": 2.6}]}, "ground_state": {"method": "r²SCAN+rVV10", "program": "dft", "energy_above_hull_meV_per_atom": 47}, "notes_on_the_results": {"notes": ["By their coarse meshes of k-points, the list's energies can be several meV off.", "Spins are parallel out to 8.45 Å, and opposed in all of the Au–Au pairs at 8.84 Å and in none at 9.75 Å. Each spin is spread over several atoms or lies between them. The spin density's absolute value adds up to 1.80 μB per formula unit, and the moments within atomic spheres, without their signs, to 0.49. The state that counts as parallel spins has a net moment of 1.74 μB per formula unit. DFT often gives a metal weak moments that the real one lacks, so this one's may not be real.", "This is the lowest state found from 22 collinear starts. The list's distances and energies, per Au, are from rougher runs with fewer k-points, on the structure relaxed from parallel spins. With the two compared states relaxed and with the full k-points, this state lies 7.5 meV per Au below parallel spins. Most of the moment lies outside the spheres of the atoms that count as magnetic, so these energies aren't couplings between those atoms' spins. The list leaves out the starts that lost their opposed spins, or that were compared only on other k-points, and some higher states. On the structure relaxed from parallel spins, this order lies 7.2 meV per Au below them with the full k-points, and 7.9 below them with a finer mesh.", "Spin–orbit coupling takes the ground state's density of states at the Fermi level from 0.38 to 0.26 per eV per atom. The coupling's change in the states at the Fermi level is only rough, above all near a band's edge, since its tetrahedra aren't corrected for the bands' curvature. The states vary steeply with energy near the Fermi level, so their average can be far from the density at that level itself.", "Another opposed order of its spins, which wasn't relaxed, may lie as low, and would have somewhat different moments and bands."]}}